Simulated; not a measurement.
{"property": "adsorption energy beyond DFT", "adsorbate": "H2O", "adsorbate_name": "water", "adsorbate_formula": "H2O", "surface": "Ru(0001), with a full layer of H in fcc hollows", "series": ["Adsorption of the hydrides of C, N, O and F on Ru(0001), with a full layer of H in fcc hollows, changing the element", "Adsorption of the hydrides of group 16 on Ru(0001), with a full layer of H in fcc hollows, changing the element", "Adsorption of water and the alcohols, ROH, on Ru(0001), with a full layer of H in fcc hollows, changing the group R", "Adsorption of oxidants on Ru(0001), with a full layer of H in fcc hollows, changing the oxidant", "Adsorption of H2O on Ru(0001), changing how the surface is ended"], "definition": "The energy of the slab with one adsorbate, less those of the relaxed clean slab and the free adsorbate, so that a negative one means binding. It has no zero-point, thermal or spin–orbit term.", "slab": "The slab was cut from the bulk crystal, with 4 atomic layers. The lowest 2 are held at the bulk's places. Its cell has 64 Ru and 16 H, and one adsorbate on one side, which is 0.99 per nm².", "structures": "A value beyond DFT is from single points on r²SCAN+rVV10's lattice and structures, and not at its own minimum. The structure with the adsorbate is the lowest found in which it stays whole, from poses that learned potentials proposed. No atom of it is within bonding distance of the surface, and it has no ordinary hydrogen bond.", "methods": {"RPA": "Exact exchange and the RPA's correlation on PBEsol's orbitals, with PAW, cutoffs of 570 eV for the orbitals and 200 eV for the response, and the DFT code's own corrections for that cutoff and for the mesh. It takes the whole slab, without spin, in a cell 22 Å high, with a shifted 2×2 mesh, and the free adsorbate in a box. The slab has Fermi–Dirac smearing of 0.1 eV.", "the functionals": "Plane-wave PAW DFT, with a dipole correction and Gaussian smearing of 0.2 eV, extrapolated to none. r²SCAN+rVV10 relaxed the slabs at a cutoff of 570 eV with a shifted 2×2 mesh, and their energies are single points with a shifted 3×3 mesh. rev-vdW-DF2 and vdW-DF2 each relaxed the lowest structure and its references again, with no search of its own (so a looser form may be lower in it) and with the slab scaled to its own lattice, at 510 eV (570 for vdW-DF2). The free adsorbate is in a box, at Γ with 0.01 eV of smearing. The DFT code's cutoffs are the middle of a smooth edge, and its single points have its search for lower electronic states. The slab's runs have no spin."}, "known_errors": {"beyond DFT": "This sort of face and adsorbate is unchecked against measurements. Against 16 measured energies of NH₃ and small organic molecules on Cu, Ag, Au and Pt, RPA erred by 0.12 eV (18%) on average, and missed our marks for changes between like cases; r²SCAN+rVV10 erred by 0.22 eV (31%) in the same cases. In tests of convergence alone, a finer mesh or a higher response cutoff moved the RPA by 0.01 eV (1%) on average.", "the functionals": "This sort of face wasn't checked against measurements. On others r²SCAN+rVV10 mostly bound small adsorbates too strongly, with mean errors of 23% for atoms, radicals and CO on bare metals, 31% for other molecules there and 41% on bare conducting compounds. Against the RPA on its own structures, on Cu, Ru, Mo and TiN, r²SCAN+rVV10 bound molecules more strongly by 0.42 eV on average (44%, in 38 cases), and atoms and radicals by 0.45 eV (12%, in 17). rev-vdW-DF2 did so by 21% and 13%. In 70 random cases, two searches that were at least as thorough as this one differed by over 0.05 eV in five (by up to 1.2 eV, or about 50%), and in a sixth only one of them found a minimum with the molecule whole. So a lower structure is missed in a few per cent or more. In 25 cases, 1.3 to 2 times the area moved the energy by 0.02 eV on average (1%), and 0.19 at most. On ten metallic faces two more held layers moved CO's and O's energies by 0.06 eV on average (2%), and by 0.13 at most."}, "adsorption_energy_eV": {"RPA": -0.05, "r²SCAN+rVV10": -0.18, "rev-vdW-DF2": -0.13, "vdW-DF2": -0.13}, "agreement": "All the methods agree on the sign.", "structure": {"about": "In Å, from the slab's nearest atom, with z along the outward normal.", "cell_ang": [[10.788, 0.0, 0.0], [-5.394, 9.343, 0.0], [0.0, 0.0, 24.0]], "adsorbate": ["O 0.03 -1.54 2.25", "H -0.71 -0.93 2.28", "H 0.81 -0.98 2.23"], "nearest_atoms_of_the_slab": ["H 0.00 0.00 0.00", "H 1.39 -2.41 0.01", "H -1.39 -2.41 0.01", "H 2.69 -0.05 0.02", "H -2.69 -0.05 0.02", "Ru 0.00 -1.61 -1.01", "Ru 1.35 0.73 -1.02", "Ru -1.35 0.73 -1.02", "Ru 2.69 -1.61 -1.02", "H 0.00 -4.71 0.02"]}, "run_times": ["the RPA on PBEsol's orbitals, in the DFT code, 2 runs (80 to 83 atoms): 153 to 154 s each on one H200.", "the RPA on PBEsol's orbitals, for the free adsorbate, in the DFT code (3 atoms): 14 s on one H200."]}